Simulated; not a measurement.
{"formula": "Pb3Ho2Sn3S12", "space_group": "Pmc2_1", "property": "refractive index and optical absorption", "method": {"name": "r²SCAN by independent particles, moved to HSE06's gap, without excitons, local fields, phonons or spin–orbit coupling", "program": "our DFT code", "known_error": "We have no test with 4f electrons held in the core, and in our tests on 54 other crystals with direct gaps over 1.2 eV, it missed the refractive index measured below the gap by 3% on average."}, "notes": ["If p, d or f levels of Pb form a band edge, spin–orbit coupling mixes them, which can brighten a weak or forbidden transition, though not one that parity forbids, and can shrink the spread between polarisations. The 4f electrons of Ho are held in the core, so every transition from or to them is missing, and the real crystal can absorb light below these onsets.", "The onsets share the error of HSE06's gap. In our tests on six semiconductors with 4f electrons in the core, HSE06's gap was narrower than the measured one, mostly an edge of absorption, by 0.35 eV on average and by up to 0.6.", "The remaining notes are on the crystal's structure and ground state.", "Ho is calculated as trivalent, with its 4f electrons held in the core, so their moment and levels are left out. Its PAW file is pslibrary's, regenerated with an added f projector that was set by agreement with VASP.", "The ground state's values with spin–orbit coupling are our DFT code's without it, plus the changes that VASP finds in r²SCAN, since our DFT code can't add it with our PAW files that hold 4f electrons in the core."], "caution": "Some of these results are doubtful; see the notes after them.", "values": {"refractive_index_at_long_wavelengths": 2.91, "electronic_permittivity": 8.44, "refractive_index_at_589_nm": 3.3, "refractive_index_at_589_nm_by_polarisation": {"along a": 3.19, "along b": 3.33, "along c": 3.37}, "birefringence_at_long_wavelengths": 0.058, "birefringence_at_589_nm": 0.174, "abbe_number": null, "onset_of_direct_absorption_at_1_per_μm_eV": 1.91, "onset_above_band_gap_eV": 0.52, "onset_of_direct_absorption_at_10_per_μm_eV": 2.73, "direct_absorption_at_589_nm_per_μm": 2.7, "efficiency_of_an_ideal_solar_cell_0.5_μm_thick_by_direct_absorption_percent": 19.3}, "structure": {"cell": {"a": 3.909, "b": 20.335, "c": 11.601}, "sites": [["Pb", "2a", 0, 0.0839, 0], ["Pb", "2a", 0, 0.2621, 0.1929], ["Pb", "2a", 0, 0.378, 0.5593], ["Ho", "2a", 0, 0.1069, 0.6182], ["Ho", "2a", 0, 0.4117, 0.933], ["Sn", "2b", 0.5, 0.0899, 0.3117], ["Sn", "2b", 0.5, 0.2495, 0.792], ["Sn", "2b", 0.5, 0.4294, 0.2814], ["S", "2a", 0, 0.0184, 0.2286], ["S", "2a", 0, 0.1597, 0.393], ["S", "2a", 0, 0.2434, 0.6406], ["S", "2a", 0, 0.2612, 0.936], ["S", "2a", 0, 0.4961, 0.2277], ["S", "2b", 0.5, 0.033, 0.5057], ["S", "2b", 0.5, 0.1252, 0.783], ["S", "2b", 0.5, 0.1585, 0.1302], ["S", "2b", 0.5, 0.3255, 0.3868], ["S", "2b", 0.5, 0.3634, 0.0938], ["S", "2b", 0.5, 0.3726, 0.7713], ["S", "2b", 0.5, 0.4915, 0.4709]], "relaxed_in": "r²SCAN", "starting_structure": "a calculated one from the Materials Project"}, "ground_state": {"method": "r²SCAN", "program": "our DFT code", "energy_above_hull_meV_per_atom": 8, "magnetic_order_without_4f_moments": "none"}, "notes_on_the_results": {"notes": ["Every transition is moved up by 0.40 eV, which makes the least direct gap 1.41 eV, as in HSE06. The band gap in HSE06 is 1.39 eV, and without phonons nothing is absorbed between the two.", "The transition across r²SCAN's least direct gap, at Γ, is weak: its Kane energy 2|p|²/m is 0.06 eV, as a mean over polarisations (0.00 along a, 0.05 along b and 0.12 along c). That is summed over the 2 transitions within about 0.03 eV of the lowest. The first transition at that point whose mean Kane energy is 1 eV or more lies 0.55 eV higher.", "Direct absorption that is under 1 per μm, but can still matter in a thick piece, begins at the least direct gap of 1.41 eV.", "Some polarisation reaches 1 per μm at 1.77 eV, and at 2.07 eV all of them do, a spread of 0.30 eV. By axis, it is first reached at 2.07 eV along a, 1.94 eV along b and 1.77 eV along c.", "Up to 8 eV, the mean ε₂, smoothed by 0.1 eV, has a peak of 14 at 4.8 eV.", "Light of 589 nm lies above the direct gap, so the index there is the real part of a complex one, which we haven't tested and which can change fast with the wavelength. The mean index rises by 0.1722 from 656 to 486 nm, for an Abbe number of 13.4, which doesn't count, since the crystal absorbs at or near those wavelengths.", "Sunlight (AM1.5G) offers 33.4 mA/cm² above the band gap of 1.39 eV, of which a film 500 nm thick on a mirror, with no reflection at its front, absorbs 19.5. With only the radiative loss of a perfect absorber with that gap, a film's efficiency would be 19.3%.", "The remaining notes are on the crystal's structure and ground state.", "Spin–orbit coupling narrows the gap in r²SCAN little, if at all. In our tests on such compounds of Pb, Bi or Po, that gap was typically 20 to 30% narrower than HSE06's, which may itself be too wide."]}, "run_times": {"this_property": ["Our DFT code, HSE06 single point with band energies (40 atoms, 6 k-points, bands at 7 k-points): 7.7 min on 32 vCPUs (AMD EPYC).", "Our DFT code, r²SCAN single point with independent-particle optics (40 atoms, 20 k-points, 10-point k-mesh for the optics, 368 bands, k·p interpolation between the k-points): 5.9 min on 4 vCPUs (AMD EPYC).", "Our DFT code, r²SCAN single point with independent-particle optics (40 atoms, 20 k-points, 1 k-point for the optics, 78 empty bands): 48 s on 16 vCPUs (AMD EPYC).", "Together these used 4.7 vCPU-hours."]}}